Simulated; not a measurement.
{"formula": "NiPtSi2", "space_group": "P2_1/m", "property": "dilute substitutional solute", "of": {"solute": "Cr"}, "method": {"name": "r²SCAN supercell, relaxed in a fixed cell and corrected for its strain", "program": "dft", "known_error": "In pure non-magnetic metals, plain r²SCAN missed 22 measured heats of solution by 0.13 eV on average and up to 0.5, 32 changes of volume by 0.6 Å³ and up to 3.8, with transition metals' the worst, and 18 bindings with a vacancy by 0.07 eV and up to 0.2, and all three heats at saturation were 0.3 to 0.7 eV too high; no compound was checked."}, "notes": ["One atom of Cr took the place of one of Ni or Pt or Si in a supercell of 64 atoms that repeats every 10.5 Å, and the atoms were relaxed in the fixed cell. Each of four unlike sites was calculated.", "No site between the atoms was calculated. Each relaxation kept its starting symmetry, so a lower form with less would have been missed. Zero-point motion and the entropy of vibrations are left out.", "An element's sites are numbered in the order in which the structure lists them.", "The values leave out spin–orbit coupling."], "structure": {"cell": {"a": 5.298, "b": 3.489, "c": 5.858, "beta": 90.32}, "sites": [["Ni", "2e", 0.0045, 0.25, 0.3078], ["Pt", "2e", 0.5011, 0.25, 0.1994], ["Si", "2e", 0.1608, 0.25, 0.918], ["Si", "2e", 0.7023, 0.25, 0.5812]], "relaxed_in": "r²SCAN", "starting_structure": "an ordered model of a disordered alloy, made by putting other elements into a structure from the Materials Project or the Crystallography Open Database and relaxing it with the learned potential PET-OMat"}, "values": {"replaces": "Ni", "heat_of_solution_from_its_element_eV": -0.18, "chemical_potential_of_the_replaced_atom_for_that_heat_from_its_element_eV": -0.9, "heat_of_solution_at_saturation_eV": 0.29, "change_of_volume_Å3_per_solute_atom": 2.4, "solute_moment_μB": 1.6}, "ground_state": {"method": "r²SCAN", "program": "dft", "energy_above_hull_meV_per_atom": 0, "magnetic_order": "none"}, "notes_on_the_results": {"notes": ["Its heat of solution on Ni is −0.18 eV, counted from antiferromagnetic bcc Cr (space group Im-3m), so dissolving it gives off heat. That is for the growth of the host that favours the solute most, with a chemical potential, counted from the element at 0 K, of −0.90 eV for Ni, in equilibrium with solid PtSi from the Materials Project and solid NiSi₂ from the Materials Project. It would be 0.25 eV on Pt, 0.70 eV on Si1 and 1.14 eV on Si2, in the growth that favours each. So those differences aren't site preferences. In a growth in which the host is poorest in Ni, the Cr prefers the site of Ni to that of Pt by 0.43 eV. In a growth in which the host is poorest in Pt, the Cr prefers the site of Ni to that of Pt by 0.43 eV. In a growth in which the host is poorest in Si, the Cr prefers the site of Ni to that of Pt by 0.43 eV. At saturation the heat on Ni is 0.29 eV, with chemical potentials, counted from the elements at 0 K, of −0.30 eV for Cr and −0.73 eV for Ni, in equilibrium with solid PtSi from the Materials Project, solid CrSi₂ from the Materials Project and solid CrNiSi from the Materials Project. The higher that is, the less dissolves. r²SCAN puts the magnetic metal Cr too low in energy beside many of its compounds, so a heat that is counted from it may be some tenths of an eV too high, above all where the solute loses its moment.", "Relaxing moves the nearest atoms: 6 Si by 0.03 Å outwards on average; 1 Pt by 0.03 Å outwards. By the cell's stress and the host's bulk modulus, each atom of Cr would swell the crystal by 2.4 Å³, or 18% of a mean atom's volume. The Cr has a moment of 1.64 μB. A real solute's may fluctuate or be screened, which this calculation can't show, and its size and heat depend on it. The cell has a net moment of 1.75 μB, along the solute's."]}, "run_times": {"this_property": ["Choice of a supercell: 3 s on 16 vCPUs (AMD EPYC).", "r²SCAN single point (8 atoms, 1,440 k-points): 24 s on 4 vCPUs (Intel Xeon 6975P-C).", "r²SCAN single point, 10 runs: from 10 s (8 atoms, 1,440 k-points) to 6.6 min (64 atoms, 180 k-points, spin-polarised) on 16 vCPUs (AMD EPYC), summing to 33 min.", "r²SCAN relaxation in a fixed cell, 12 runs (64 atoms, 3×3×3 k-mesh): from 49 s (4 steps) to 5.0 min (spin-polarised, 6 steps) on 16 vCPUs (AMD EPYC), summing to 25 min.", "Together these used 16 vCPU-hours.", "Its runs, timed or not, include those on the perfect crystal, but not any shared ones behind its elements' energies and its competing phases."]}}